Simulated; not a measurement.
{"formula": "V6MoFe5", "space_group": "Immm", "property": "magnetic moments under pressure", "method": {"name": "r²SCAN, from cells of slightly less and more volume with the shape and atoms relaxed, at 0 K", "program": "dft", "known_error": "In our tests of r²SCAN on three strongly magnetic metals, the net moment's fall with pressure was within 12% of the measured one in two of them, but three times too small in YFe₂, and in 29 crystals whose d ln m/d ln V was 1 or more, another meta-GGA found no magnetic order in half, and typically differed by a factor of two in the rest."}, "notes": ["r²SCAN can give V, Cr or Mn moments that are too large, or that the real metal lacks, and may then make it far too soft. In one test, on ten metals in which a third or more of the atoms were of those elements and had at least 1 μB, three bulk moduli were 24 to 43% below the measured ones, and the rest within 18%.", "The remaining notes are on the crystal's structure and ground state.", "r²SCAN puts the magnetic metals Cr, Fe and Co too low in energy beside many of their compounds, so one that has been made can seem unstable, most of all where that element is among its competing phases.", "r²SCAN can give a metal moments that are too large, or that the real one lacks, and can choose the wrong order."], "structure": {"cell": {"a": 4.188, "b": 5.914, "c": 12.567}, "sites": [["V", "4g", 0, 0.2543, 0], ["V", "8l", 0, 0.2479, 0.3315], ["Mo", "2b", 0, 0.5, 0.5], ["Fe", "2c", 0.5, 0.5, 0], ["Fe", "4i", 0, 0, 0.1683], ["Fe", "4j", 0.5, 0, 0.3326]], "relaxed_in": "r²SCAN", "starting_structure": "a calculated one from the Alexandria database"}, "values": {"log_moment_slope_with_log_volume": 2.97, "hydrostatic_bulk_modulus_GPa": 120}, "ground_state": {"method": "r²SCAN", "program": "dft", "energy_above_hull_meV_per_atom": 56, "magnetic_order": "ferrimagnetic"}, "notes_on_the_results": {"notes": ["With 2% less and more volume (steps of 0.02 in ln V), and the shape and atoms relaxed, in the same magnetic order, the pressure changes by +2.46 and −2.32 GPa, which is a bulk modulus of 120 GPa. Each 1% of volume changes a by 0.34%, b by 0.34% and c by 0.33%.", "The integral of the spin density's size, which is 1.88 μB per atom, changes by −6.25% when squeezed and by +5.65% when stretched, so d ln m/d ln V is 2.97. The net moment changes by +0.169 and −0.131 μB per formula unit."]}, "run_times": {"this_property": ["r²SCAN relaxation in a fixed cell, 6 runs (12 atoms, 560 k-points, spin-polarised): from 33 s (2 steps) to 92 s (3 steps) on 16 vCPUs (Intel Xeon), summing to 5.7 min."]}}